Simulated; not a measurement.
{"formula": "Ca6Tl5Sn", "space_group": "Cmmm", "property": "electric field gradients and quadrupole couplings", "method": {"name": "r²SCAN", "program": "dft", "known_error": "In our tests on 74 crystals, 83 quadrupole couplings of various elements lay typically 10% from the measured ones, and within 25% four times in five, though small ones can be far off."}, "notes": ["The gradients are for atoms at rest. Vzz is the tensor's principal value of largest size. A coupling is the size of eQVzz/h, for the isotope's tabulated quadrupole moment Q (Stone, IAEA, INDC(NDS)-0833, 2021). A site's number counts its element's sites in the structure's order.", "Spin–orbit coupling is left out, which can move the gradients at and beside Tl and Sn. In our tests it moved some heavy elements' by next to nothing, and Bi's in Bi₂Se₃ by over half.", "We haven't compared a gradient at Tl1 and Tl3 with measurement, so the known error doesn't cover it."], "caution": "Some of these results are doubtful; see the notes after them.", "structure": {"cell": {"a": 5.467, "b": 16.433, "c": 7.664}, "sites": [["Ca", "4k", 0, 0, 0.2541], ["Ca", "8n", 0, 0.3352, 0.2497], ["Tl", "2b", 0.5, 0, 0], ["Tl", "4i", 0, 0.167, 0], ["Tl", "4j", 0, 0.1725, 0.5], ["Sn", "2c", 0.5, 0, 0.5]], "relaxed_in": "r²SCAN", "starting_structure": "a calculated one from the Alexandria database"}, "values": {"sites": {"Ca1": {"Vzz_1e21_V_per_m2": -0.38, "asymmetry": 0.54, "Vzz_axis": "along a", "isotope": "43Ca", "quadrupole_coupling_size_MHz": 0.379, "highest_NQR_line_MHz": 0.079}, "Ca2": {"Vzz_1e21_V_per_m2": -0.19, "asymmetry": 0.43, "Vzz_axis": "along its bonds to Sn and Tl", "isotope": "43Ca", "quadrupole_coupling_size_MHz": 0.187, "highest_NQR_line_MHz": 0.039}, "Tl1": {"Vzz_1e21_V_per_m2": 15.9, "asymmetry": 0.15}, "Tl2": {"Vzz_1e21_V_per_m2": null}, "Tl3": {"Vzz_1e21_V_per_m2": -2.74, "asymmetry": 0.9}, "Sn": {"Vzz_1e21_V_per_m2": null}}}, "ground_state": {"method": "r²SCAN", "program": "dft", "energy_above_hull_meV_per_atom": 9, "magnetic_order": "none"}, "notes_on_the_results": {"notes": ["In 10²¹ V/m², Vzz comes out as −0.69 (asymmetry 0.93) at Tl2 and −0.92 (asymmetry 0.33) at Sn. That isn't given as a value, since it changes much with the k-points.", "At Ca2, a coarser mesh of k-points changes the gradient by 10%.", "At Tl1 and Tl3, a coarser mesh of k-points may change the gradient by up to a quarter, or by 0.04 × 10²¹ V/m² where it is small.", "Where the asymmetry is near 1, Vzz's sign and axis say little."]}, "run_times": {"this_property": ["r²SCAN single point with electric field gradients, 2 runs (12 atoms): 11 s (270 k-points) and 17 s (540 k-points) on 16 vCPUs (Intel Xeon)."]}}